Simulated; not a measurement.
{"formula": "LiCe2Ir4Si3", "space_group": "P-4m2", "property": "relaxed structure and formation energy", "method": {"name": "r²SCAN", "program": "our DFT code", "known_error": "On alloys and other crystals with few anions or none in our tests, it missed measured formation enthalpies by 0.05 eV per atom and volumes by 1.5% on average. Its competing phases and elements may have used any of our builds. Put on one zero, their energies agreed within 0.13 meV per atom in nine of ten, but about one magnetic run in fifty ended in another state."}, "notes": ["A learned potential took the relaxation's first steps, and DFT finished it. No distortion of lower symmetry was looked for, except any that an order of spins or orbitals brings, so the crystal may be unstable against one.", "The values with spin–orbit coupling rest on a further run, with no atom moved and the spins started along c. All the others leave it out. In our tests on six compounds, our DFT code and VASP differed by 0.01 eV per atom on average in the coupling's effect on the formation energy.", "The hull is built from a list of measured and predicted phases of these elements, in the same method. Most of those were relaxed by a learned potential and then loosely by DFT, which in a few left the potential's cell as it was.", "In our tests the cohesive energies of 22 transition metals missed by 0.4 eV per atom on average, and a compound carries its elements' errors in proportion.", "The states at the Fermi level are averaged over about 0.1 eV.", "A label such as Ir1 counts that element's sites, in the structure's order.", "The formation energy is relative to bcc Li, fcc Ce, fcc Ir and diamond Si.", "Our list of phases has no other structure of this formula, so none was compared.", "r²SCAN leaves the 4f electron of trivalent Ce at the Fermi level, which can make an insulator a metal. A partly filled 4f shell has several states in r²SCAN, and a calculation can end in one that is up to 0.1 eV per atom above the lowest.", "r²SCAN can give a metal moments that are too large, or that the real one lacks, and can choose the wrong order.", "The moment on Ce is the spin alone, without the orbital moment, which opposes the spin and is usually larger."], "caution": "Some of these results are doubtful; see the notes after them.", "values": {"formation_energy_eV_per_atom": -1.008, "energy_above_hull_meV_per_atom": 0, "cohesive_energy_eV_per_atom": 6.21, "band_gap_eV": 0.0, "states_at_fermi_level_per_eV_per_atom": 0.98, "unenhanced_sommerfeld_coefficient_mJ_per_K2_per_mol_of_atoms": 2.32, "density_g_per_cm3": 11.15, "volume_Å3_per_atom": 16.98, "magnetic_order": "ferromagnetic", "kind_of_order_is_decided_in_this_method": false, "net_moment_μB_per_formula_unit": 1.94, "formation_energy_with_spin_orbit_eV_per_atom": -0.997, "band_gap_with_spin_orbit_eV": 0.0, "states_at_fermi_level_with_spin_orbit_per_eV_per_atom": 0.95, "dimensions_of_bonding": 3, "is_polar": false, "nearest_neighbours_Å": {"Ir–Si": 2.39, "Li–Ir": 2.48, "Ce–Ir": 3.08}, "neighbours": {"Li": "4 Ir at 2.48 Å, 4 Si at 2.90 Å and 4 Ce at 3.20 Å [distorted cuboctahedron]", "Ce": "8 Ir (4 at 3.08 and 4 at 3.31 Å), 6 Si (4 at 3.19 and 2 at 3.20 Å) and 2 Li at 3.20 Å", "Ir1 and Ir2": "4 Si at 2.41 Å, 4 Ir at 2.90 Å and 4 Ce at 3.31 Å", "Ir3": "3 Si (1 at 2.39 and 2 at 2.48 Å), 2 Li at 2.48 Å and 4 Ce at 3.08 Å", "Si1": "4 Ir at 2.48 Å, 4 Li at 2.90 Å and 4 Ce at 3.20 Å [distorted cuboctahedron]", "Si2": "5 Ir (1 at 2.39 and 4 at 2.41 Å) and 4 Ce at 3.19 Å"}, "shortest_distances_of_other_pairs_Å": {"Si–Si": 3.85}, "lowest_mixture_of_other_formulas": [{"formula": "CeIr2Si", "space_group": "I4_1/amd", "share_of_atoms": 0.4, "formation_energy_eV_per_atom": -1.086, "structure_is_from": "the Materials Project"}, {"formula": "Ce2Ir3Si3", "space_group": "Pmmn", "share_of_atoms": 0.267, "formation_energy_eV_per_atom": -1.11, "structure_is_by_analogy": true}, {"formula": "CeIr2Si2", "space_group": "P4/nmm", "share_of_atoms": 0.167, "formation_energy_eV_per_atom": -1.128, "structure_is_from": "the Materials Project"}, {"formula": "Li3IrSi", "space_group": "P2_13", "share_of_atoms": 0.167, "formation_energy_eV_per_atom": -0.54, "structure_is_from": "our own calculations"}], "energy_above_that_mixture_meV_per_atom": 0}, "structure": {"cell": {"a": 4.096, "c": 10.122}, "sites": [["Li", "1a", 0, 0, 0], ["Ce", "2g", 0, 0.5, 0.2426], ["Ir", "1c", 0.5, 0.5, 0.5], ["Ir", "1d", 0, 0, 0.5], ["Ir", "2g", 0, 0.5, 0.8615], ["Si", "1b", 0.5, 0.5, 0], ["Si", "2g", 0, 0.5, 0.6256]], "relaxed_in": "r²SCAN", "before_relaxation": {"source": "a calculated one from the Alexandria database", "space_group": "P-4m2", "cell": {"a": 4.097, "c": 10.205}, "sites": [["Li", "1a", 0, 0, 0], ["Ce", "2g", 0, 0.5, 0.242], ["Ir", "1c", 0.5, 0.5, 0.5], ["Ir", "1d", 0, 0, 0.5], ["Ir", "2g", 0, 0.5, 0.861], ["Si", "1b", 0.5, 0.5, 0], ["Si", "2g", 0, 0.5, 0.6266]]}}, "notes_on_the_results": {"notes": ["The CeIr₂Si₂ in the mixture lies 2 meV per atom below a measured form, which is in space group I4/mmm (COD 1535978).", "The relaxed crystal is itself among the listed phases, one from Alexandria.", "The magnetic order is undecided, since the lowest states are too close to rank with confidence."]}, "run_times": {"relaxation_and_ground_state": ["The learned potential PET-MAD, first guess at the structure, which DFT may not use (10 atoms): 17 s on 4 vCPUs (AMD EPYC).", "Our DFT code, r²SCAN single point, 8 runs: from 17 s (10 atoms, 64 k-points, spin-polarised) to 65 s (20 atoms, 98 k-points, spin-polarised, light settings) on 4 vCPUs (Intel Xeon), summing to 4.9 min.", "Our DFT code, r²SCAN single point, 8 runs (spin-polarised): from 11 s (10 atoms, 576 k-points) to 75 s (20 atoms, 288 k-points) on 16 vCPUs, summing to 7.0 min.", "Our DFT code, r²SCAN relaxation, 3 runs (spin-polarised): from 22 s (10 atoms, 256 k-points, 6 steps) to 48 s (20 atoms, 128 k-points, 5 steps) on 16 vCPUs (Intel Xeon), summing to 1.8 min.", "Our DFT code, r²SCAN single point (20 atoms, 108 k-points, spin-polarised, light settings): 1.9 min on 16 vCPUs (Intel Xeon).", "Our DFT code, r²SCAN single point with band energies (10 atoms, 576 k-points, bands at 148 k-points, spin-polarised): 38 s on 16 vCPUs (Intel Xeon).", "Our DFT code, r²SCAN single point with density of states (10 atoms, 147 k-points, 1,176-point k-mesh for the density of states, spin-polarised): 22 s on 16 vCPUs (Intel Xeon).", "Our DFT code, r²SCAN+SOC single point with density of states (10 atoms, 147 k-points, 1,176-point k-mesh for the density of states): 42 s on 16 vCPUs (Intel Xeon).", "Together these used 3.7 vCPU-hours."]}}